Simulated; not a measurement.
{"formula": "CaMg2In2", "space_group": "I4/mmm", "property": "orbital make-up of the electronic states", "method": {"name": "r²SCAN, with Löwdin's projections of the states", "program": "our DFT code", "known_error": "In our tests on 61 crystals, our DFT code and VASP agreed within 0.05 eV on a centre and 1 point on a share nine times in ten, but another choice of orbitals often changes a share by 10 to 60% of itself, and typically moves a centre by 0.1 eV, or by 0.3 for an early metal's d and 0.7 for a metal's p."}, "notes": ["Our DFT code projects the states on free atoms' orbitals, made orthogonal by Löwdin's method, and our own script averages over energy, so counts and shares are approximate.", "A shell's centre is the mean energy of the middle 80% of its filled states, over all its element's atoms, and its marks are the means around their 10% and 90% points. Its count includes its share of the bonds, so a formally empty shell has one too.", "Energies are from the Fermi level, and states are counted down to −17 eV. A shell may have gaps between its marks, so its centre is a mean and needn't be a level. Weight in a distant band can pull a mark far out, and the centre too.", "Densities of states are of both spins, and are converged to about 5%, except beside narrow peaks and in dips. Those at the Fermi level are averaged over about 0.1 eV, so beside a steep edge they take in its tail.", "The rest of the states lies in shells that aren't named, such as most elements' outer s, or in no orbital, as between the atoms. Most metals' empty p shells aren't projected on, so their neighbours' counts and shares take in part of that weight.", "The empty d shell of Ca is projected on for the shares, and not for the counts.", "The d shell of Ca is wide enough to take in part of the neighbours' states, so its weight at the Fermi level can be too high.", "These states are calculated without spin–orbit coupling, which would split In 5p."], "structure": {"cell": {"a": 4.529, "c": 12.939}, "sites": [["Ca", "2a", 0, 0, 0], ["Mg", "4d", 0, 0.5, 0.25], ["In", "4e", 0, 0, 0.3926]], "relaxed_in": "r²SCAN", "starting_structure": "a calculated one from the Alexandria database"}, "values": {"filled_shells": {"In 5s": {"electrons_per_atom": 1.5, "centre_eV": -5.7, "lower_mark_eV": -7.3, "upper_mark_eV": -2.1}, "In 5p": {"electrons_per_atom": 3.3, "centre_eV": -1.82, "lower_mark_eV": -4.6, "upper_mark_eV": -0.3}}, "states_at_the_fermi_level_per_eV_per_atom": 0.42, "mean_states_per_eV_per_atom_in_ranges_from_the_fermi_level": {"−1.5 to 0 eV": 0.52, "−0.3 to 0 eV": 0.47, "0 to 0.3 eV": 0.37, "0 to 1.5 eV": 0.34}, "shares_at_the_fermi_level_percent": {"In 5p": 68, "Ca 3d": 18, "In 5s": 2, "the rest": 12}, "states_at_the_fermi_level_per_eV_per_atom_of_its_element": {"Ca 3d": 0.38, "In 5s": 0.025, "In 5p": 0.72}}, "ground_state": {"method": "r²SCAN", "program": "our DFT code", "energy_above_hull_meV_per_atom": 30, "magnetic_order": "none"}, "notes_on_the_results": {"notes": ["Within 1.5 eV of the Fermi level the density of states, per eV and atom and averaged over about 0.1 eV, is highest (0.59) at −0.85 eV. Within 1.5 eV of the Fermi level it is lowest (0.22) at +0.50 eV."]}, "run_times": {"this_property": ["Our DFT code, r²SCAN single point with density of states, 2 runs (5 atoms, 8×8×8 k-mesh, 15×15×15 k-mesh for the density of states): 30 to 34 s each on 4 vCPUs (AMD EPYC).", "Of these, the runs added for the analysis of the shells (methods run: r²SCAN) used 2.3 vCPU-minutes.", "Of these, the runs added for the analysis of the Fermi level (methods run: r²SCAN) used 2.0 vCPU-minutes.", "A calculation may also rest on runs that weren't added for it."]}}